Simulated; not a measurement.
{"material": "Al0.83Sc0.17N with In on 8.33% of the cation sites, stress-free", "series": ["Wurtzites with 4 In on cation sites, in a cell of 48 formula units, stress-free: the host changes", "Al0.83Sc0.17N with 4 X on cation sites, in a cell of 48 formula units, stress-free: the element X changes", "Al0.83Sc0.17N with n In on cation sites, in a cell of 48 formula units, stress-free: the number n changes"], "method": "Plane-wave PAW DFT in our DFT code, with static nuclei, in a neutral periodic cell of 48 formula units, Al36Sc8In4N48. Structures were searched with the learned potential PET-MAD, which also proposed the steps, and relaxed on r²SCAN+rVV10's forces at the k-point (¼, ¼, ¼). Values in r²SCAN, PBEsol and LDA are each relaxed again in that functional, on its own lattice, and HSE06's are single points on the r²SCAN+rVV10 structures. Energies, gaps and charges are taken on four k-points that include Γ, after a search for lower electronic states, which also tries spin in the main method, and in the others if the gap is narrow. A gap is between the last filled and the first empty level there, a defect's included. The smooth cutoff is centred at 570 eV, or 510 eV in HSE06. The cell's size and c/a are free, and it keeps its hexagonal or cubic shape. The cations are in one fixed quasi-random arrangement. Coordinations are Hoppe's effective ones, with their weighted bond lengths. The layered structure is the wurtzite's own cell, relaxed with each column's mean buckling held at zero, so it needn't be a minimum. Rock salt and zinc blende have a quasi-random arrangement of their own. Two cells' levels are lined up by the mean electrostatic potential at their N atoms. There is no vibrational, surface or interface energy.", "known_errors": ["The checks against measurements give mean differences, for r²SCAN+rVV10 unless another method is named. Our marks were set beforehand. A value's is in brackets, and changes between compositions or stresses have to be within 50% of their size, with 80% going the right way.", "The lattice constant a, against AlScN and GaScN films: 0.8% off on 13 values (mark 1%); the changes are 31% off; 9 of 9 go the right way. This met our marks.", "The ratio c/a, against AlScN, AlBN, GaScN and ZnMgO films: 0.9% off on 20 values (mark 1.5%); the changes are 33% off; 12 of 12 go the right way. This met our marks.", "The HSE06 gap, against AlScN, AlBN, AlYN and ZnMgO films: 12% off on 13 values (mark 10%); the changes are 39% off; 7 of 8 go the right way. This missed our marks.", "The dopant's share past which rock salt is lower than wurtzite, against where it first appears in films: 33% off on 4 values (mark 25%). This missed our marks. It's 49% against 35 to 40% in AlScN, 37% against 58% in ZnMgO, and 19% against 30% in AlCrN.", "Other dopants weren't checked, nor the effects of vacancies or strain.", "VASP's r²SCAN+rVV10 differs by 1% on 7 energies (of 339 meV per formula unit on average).", "In undoped crystals, on 33 energies (of 350 meV per formula unit on average), the differences from the RPA are 3% for r²SCAN+rVV10, 5% for r²SCAN, 9% for PBEsol, 6% for LDA and 4% for HSE06.", "A doped cell's stress-free phases are searched twice, the second time harder. So a lower form may remain.", "Another quasi-random arrangement of the dopants changed 36 energies between phases by 5% on average, and 27 meV per formula unit at most."], "energy_over_the_wurtzite_phase_meV_per_formula_unit": {"layered hexagonal (held flat)": {"r²SCAN+rVV10": 183.0, "r²SCAN": 193.6, "PBEsol": 147.3, "LDA": 142.6, "HSE06": 183.0, "methods_agree_on_the_sign": "yes"}, "rock salt": {"r²SCAN+rVV10": 272.3, "r²SCAN": 317.6, "PBEsol": 192.8, "LDA": 177.8, "HSE06": 280.7, "methods_agree_on_the_sign": "yes"}, "zinc blende": {"r²SCAN+rVV10": 63.4, "r²SCAN": 63.3, "PBEsol": 57.7, "LDA": 58.7, "HSE06": 67.7, "methods_agree_on_the_sign": "yes"}}, "lowest_of_these": {"r²SCAN+rVV10": "wurtzite", "r²SCAN": "wurtzite", "PBEsol": "wurtzite", "LDA": "wurtzite", "HSE06": "wurtzite"}, "changes": {"from": "AlN with Sc on 16.7% of the cation sites, stress-free", "the layered hexagonal (held flat) phase's energy over the wurtzite phase's, in meV per formula unit": {"r²SCAN+rVV10": 40.3, "r²SCAN": 40.3, "PBEsol": 42.0, "LDA": 44.6, "HSE06": 42.4, "methods_agree_on_the_sign": "yes"}, "the rock salt phase's energy over the wurtzite phase's, in meV per formula unit": {"r²SCAN+rVV10": 65.9, "r²SCAN": 67.5, "PBEsol": 74.4, "LDA": 78.2, "HSE06": 76.4, "methods_agree_on_the_sign": "yes"}, "the zinc blende phase's energy over the wurtzite phase's, in meV per formula unit": {"r²SCAN+rVV10": -12.7, "r²SCAN": -12.5, "PBEsol": -13.0, "LDA": -13.9, "HSE06": -12.6, "methods_agree_on_the_sign": "yes"}, "the wurtzite phase's gap, in eV": {"r²SCAN+rVV10": -0.52, "r²SCAN": -0.53, "PBEsol": -0.56, "LDA": -0.35, "HSE06": -0.66, "methods_agree_on_the_sign": "yes"}, "the wurtzite phase's last filled and first empty levels, in eV": {"HSE06": [0.22, -0.44]}}, "phases": {"wurtzite": {"search": "PET-MAD relaxed 51 starts, of which 51 kept this phase, and r²SCAN+rVV10 refined 2.", "r²SCAN+rVV10": {"a_A": 3.212, "c_A": 5.069, "c_over_a": 1.578, "mean_u": 0.3859, "least_and_most_buckling_of_a_column_A": [0.38, 0.68], "volume_per_cation_site_A3": 22.65, "by_element": {"Al": {"coordination": 4.0, "bond_A": 1.903, "bader_charge_e": 2.49}, "In": {"coordination": 4.0, "bond_A": 2.115, "bader_charge_e": 1.53}, "Sc": {"coordination": 4.0, "bond_A": 2.069, "bader_charge_e": 1.89}, "N": {"coordination": 3.8, "bond_A": 1.932, "bader_charge_e": -2.31}}}, "r²SCAN": {"a_A": 3.217, "c_A": 5.079}, "PBEsol": {"a_A": 3.218, "c_A": 5.072}, "LDA": {"a_A": 3.192, "c_A": 5.028}, "gap_eV": {"r²SCAN+rVV10": 3.74, "r²SCAN": 3.75, "PBEsol": 3.18, "LDA": 3.38, "HSE06": 4.5}}, "layered hexagonal (held flat)": {"r²SCAN+rVV10": {"a_A": 3.394, "c_A": 4.293, "c_over_a": 1.265, "mean_u": 0.5, "least_and_most_buckling_of_a_column_A": [0.0, 0.0], "volume_per_cation_site_A3": 21.42, "by_element": {"Al": {"coordination": 4.5, "bond_A": 1.966, "bader_charge_e": 2.51}, "In": {"coordination": 4.9, "bond_A": 2.152, "bader_charge_e": 1.63}, "Sc": {"coordination": 4.9, "bond_A": 2.103, "bader_charge_e": 1.89}, "N": {"coordination": 4.5, "bond_A": 1.996, "bader_charge_e": -2.34}}}, "r²SCAN": {"a_A": 3.398, "c_A": 4.301}, "PBEsol": {"a_A": 3.402, "c_A": 4.288}, "LDA": {"a_A": 3.376, "c_A": 4.247}, "gap_eV": {"r²SCAN+rVV10": 2.65, "r²SCAN": 2.66, "PBEsol": 2.24, "LDA": 2.22, "HSE06": 3.52}, "last_filled_and_first_empty_levels'_shifts_from_the_wurtzite_phase_eV": {"HSE06": [1.16, 0.18]}}, "rock salt": {"search": "PET-MAD relaxed 51 starts, of which 51 kept this phase, and r²SCAN+rVV10 refined 2.", "r²SCAN+rVV10": {"a_A": 4.186, "volume_per_cation_site_A3": 18.34, "by_element": {"Al": {"coordination": 5.8, "bond_A": 2.058, "bader_charge_e": 2.53}, "Sc": {"coordination": 5.9, "bond_A": 2.157, "bader_charge_e": 1.9}, "In": {"coordination": 5.9, "bond_A": 2.196, "bader_charge_e": 1.71}, "N": {"coordination": 5.8, "bond_A": 2.08, "bader_charge_e": -2.35}}}, "r²SCAN": {"a_A": 4.192}, "PBEsol": {"a_A": 4.19}, "LDA": {"a_A": 4.155}, "gap_eV": {"r²SCAN+rVV10": 2.7, "r²SCAN": 2.71, "PBEsol": 2.22, "LDA": 2.19, "HSE06": 3.56}, "last_filled_and_first_empty_levels'_shifts_from_the_wurtzite_phase_eV": {"HSE06": [0.86, -0.08]}}, "zinc blende": {"search": "PET-MAD relaxed 51 starts, of which 51 kept this phase, and r²SCAN+rVV10 refined 2.", "r²SCAN+rVV10": {"a_A": 4.497, "volume_per_cation_site_A3": 22.74, "by_element": {"Al": {"coordination": 4.0, "bond_A": 1.905, "bader_charge_e": 2.49}, "Sc": {"coordination": 4.0, "bond_A": 2.066, "bader_charge_e": 1.87}, "In": {"coordination": 4.0, "bond_A": 2.124, "bader_charge_e": 1.49}, "N": {"coordination": 3.8, "bond_A": 1.933, "bader_charge_e": -2.3}}}, "r²SCAN": {"a_A": 4.504}, "PBEsol": {"a_A": 4.503}, "LDA": {"a_A": 4.466}, "gap_eV": {"r²SCAN+rVV10": 3.49, "r²SCAN": 3.53, "PBEsol": 2.97, "LDA": 3.0, "HSE06": 4.2}, "last_filled_and_first_empty_levels'_shifts_from_the_wurtzite_phase_eV": {"HSE06": [-0.13, -0.44]}}}, "r²SCAN+rVV10_structure_of_the_wurtzite_phase": {"cell_A": [[9.637, 0.0, 0.0], [0.0, 11.128, 0.0], [0.0, 0.0, 10.139]], "fractional_positions": {"Al": "0.0039 0.0001 0.0003; 0.1653 0.2451 0.0048; 0.9996 0.1611 0.2506; 0.1641 0.4052 0.2520; 0.9957 0.9987 0.4997; 0.1612 0.2451 0.4965; 0.9999 0.1571 0.7496; 0.0080 0.5006 0.0051; 0.1645 0.7550 0.9969; 0.1628 0.9245 0.2484; 0.9970 0.5003 0.5035; 0.1608 0.7565 0.5064; 0.9982 0.6739 0.7511; 0.1631 0.9206 0.7524; 0.3287 0.0000 0.0019; 0.4967 0.2472 0.0026; 0.3329 0.1693 0.2482; 0.5013 0.4049 0.2574; 0.5035 0.2436 0.4987; 0.3331 0.1571 0.7519; 0.3295 0.4936 0.0162; 0.4970 0.7575 0.9988; 0.5025 0.9245 0.2508; 0.5054 0.7563 0.5035; 0.4991 0.9199 0.7497; 0.8372 0.2440 0.0025; 0.6665 0.1624 0.2530; 0.6714 0.9986 0.5017; 0.8338 0.2439 0.4998; 0.6666 0.1610 0.7473; 0.8392 0.7573 0.9933; 0.8342 0.9241 0.2515; 0.6702 0.5023 0.5028; 0.8338 0.7527 0.5088; 0.6699 0.6793 0.7472; 0.8383 0.9180 0.7480", "In": "0.1676 0.4085 0.7530; 0.0005 0.6733 0.2523; 0.8350 0.4126 0.7491; 0.6622 0.5037 0.9973", "Sc": "0.3318 0.0005 0.4923; 0.5003 0.4089 0.7429; 0.3326 0.6739 0.2386; 0.3315 0.4996 0.4802; 0.3345 0.6721 0.7491; 0.6679 0.0003 0.9930; 0.8349 0.4094 0.2488; 0.6666 0.6757 0.2503", "N": "0.9994 0.0021 0.1893; 0.1635 0.2428 0.1923; 0.9974 0.1618 0.4389; 0.1470 0.4069 0.4396; 0.0000 0.9980 0.6882; 0.1661 0.2278 0.6848; 0.0020 0.1641 0.9396; 0.1681 0.4120 0.9626; 0.0140 0.4939 0.1886; 0.1680 0.7714 0.1792; 0.9982 0.6674 0.4606; 0.1504 0.9138 0.4353; 0.0037 0.5168 0.6867; 0.1547 0.7612 0.6940; 0.0014 0.6655 0.9423; 0.1663 0.9195 0.9409; 0.3328 0.0045 0.1968; 0.5022 0.2440 0.1921; 0.3325 0.1804 0.4342; 0.5170 0.4066 0.4465; 0.3311 0.9953 0.6978; 0.4987 0.2282 0.6850; 0.3312 0.1644 0.9435; 0.4792 0.4078 0.9481; 0.3333 0.4830 0.2096; 0.5007 0.7696 0.1827; 0.3325 0.6868 0.4495; 0.5148 0.9153 0.4382; 0.3374 0.5030 0.6800; 0.5115 0.7619 0.6893; 0.3325 0.6616 0.9639; 0.4845 0.9159 0.9366; 0.6673 0.0023 0.1984; 0.8330 0.2316 0.1895; 0.6688 0.1626 0.4420; 0.8334 0.4137 0.4582; 0.6691 0.9971 0.6961; 0.8346 0.2301 0.6862; 0.6662 0.1809 0.9350; 0.8513 0.4088 0.9617; 0.6533 0.4965 0.2070; 0.8312 0.7699 0.1777; 0.6694 0.6691 0.4551; 0.8336 0.9156 0.4427; 0.6630 0.5181 0.6910; 0.8356 0.7557 0.6952; 0.6668 0.6882 0.9366; 0.8498 0.9167 0.9335"}}, "run_times": ["one phase's search with PET-MAD, and its r²SCAN+rVV10 relaxations in our DFT code, 6 runs (96 atoms): 147 to 208 s each on 8 vCPUs (AMD EPYC).", "one route's r²SCAN+rVV10 relaxations and elastic bands in our DFT code, with starts and steps from PET-MAD (96 atoms): 2,909 s on 8 vCPUs (AMD EPYC).", "r²SCAN+rVV10 single points in our DFT code, with a search for lower electronic states and Bader charges (96 atoms): 356 s on 16 vCPUs (AMD EPYC).", "the phases, bands and saddle relaxed again in r²SCAN, in our DFT code, with steps from PET-MAD (96 atoms): 416 s on 8 vCPUs (AMD EPYC).", "r²SCAN single points in our DFT code, with a search for lower electronic states (96 atoms): 129 s on 16 vCPUs (AMD EPYC).", "the phases, bands and saddle relaxed again in PBEsol, in our DFT code, with steps from PET-MAD (96 atoms): 425 s on 8 vCPUs (AMD EPYC).", "PBEsol single points in our DFT code, with a search for lower electronic states (96 atoms): 48 s on 16 vCPUs (AMD EPYC).", "the phases, bands and saddle relaxed again in LDA, in our DFT code, with steps from PET-MAD (96 atoms): 408 s on 8 vCPUs (AMD EPYC).", "LDA single points in our DFT code, with a search for lower electronic states (96 atoms): 35 s on 16 vCPUs (AMD EPYC).", "HSE06 single points in our DFT code, with a search for lower electronic states (96 atoms): 32 s on one H200."]}